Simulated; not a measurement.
{"property": "how strain changes a hop's barrier", "host": "bcc Mo", "formula": "Mo", "defect": "Cr on a site of Mo paired with a vacancy of Mo", "symbol": "Cr_Mo–v_Mo", "method": "Plane-wave PAW DFT, in a supercell of 128 sites with 4×4×4 k-points, Methfessel–Paxton smearing of 0.2 eV and the defect's own symmetry, at 0 K and without vibrations, dispersion or spin–orbit coupling. The starts are the lowest form and the highest saddle of the lowest path for long-range travel that a search with elastic bands had found in r²SCAN, without strain and with an older build. That path keeps the vacancy within 4.5 Å of the guest. PBEsol relaxed the atoms to 0.005 eV/Å without strain, and to 0.01 at each strain of the series. The saddle, to twice those forces, came from a minimum-mode search on 2×2×2 k-points that tested its curvature and order once but not its ends, and was mostly followed by relaxations across that mode and our own Newton steps along it. r²SCAN and RPBE each moved the atoms again, without strain. Each method has its own lattice and elastic constants, and its cutoff's middle is 390 eV in PBEsol, 570 eV in r²SCAN and 390 eV in RPBE. Each relaxed cell was searched for lower electronic states of that symmetry. A strained one starts from the unstrained structure and magnetic order, so another form may come lower under strain. Dipoles come from the stress less the perfect supercell's, averaged over the defect's own symmetry.", "known_error": "This kind missed its check against measurements. The main methods missed five measured migration volumes, all small and four of them in metals, by 93% of their mean size on average, and one in its sign. PBEsol came within 15% on average of ten activation volumes of diffusion in Cu, Ag, Au and Al, but those are mostly the vacancy's formation. Five interstitials' anisotropies at rest in bcc metals came within 4% on average, though four were measured only as one range. No compound or saddle's anisotropy was checked. The k-mesh suits the barrier and the migration volume, in which its error mostly cancels, but is coarse for each state's own relaxation volume and dipole. ", "definitions": "Strain and stress are positive in tension. The conventional cell's a lies along x and its b in the plane of x and y, and tensors are listed as xx, yy, zz, yz, xz and xy. The elastic dipole is minus the formation energy's slope in the strain, with the atoms' chemical potentials fixed. The relaxation volume is that energy's slope in the pressure, where 1 Å³ is 6.24 meV/GPa. It's the crystal's change of volume at a fixed number of sites. An atom's listed neighbours are only its nearest, and may leave out bonds that are over about a tenth longer. So these volumes and the series leave out the new site that a vacancy's atom may take elsewhere, which its formation volume and enthalpy would include. The barrier is the saddle's energy over the lowest form's, which needn't lie beside it, and leaves out the defect's formation. The migration dipole is the saddle's less the mean over the lowest form's orientations, and a positive migration volume means that pressure raises the barrier. Under biaxial strain the crystal is a film on the named plane with a free face, and under uniaxial stress a bar along the named direction with free sides, both by linear elasticity. Slopes are for the printed orientation under each equivalent plane or direction. The series takes at each sign the one that lowers the energy most, as if the defect could turn, and does so for the form and the saddle separately, so it gives the easiest copy of this hop, which needn't be enough for long-range travel. The barrier's slopes hold only while a strain splits the lowest form's orientations by less than kT.", "notes": ["Another form lay within 0.15 eV of the lowest, and could fall below it under strain."], "host_crystal": {"space_group": "Im-3m", "a_b_c_Å": {"PBEsol": [3.13, 3.13, 3.13], "r²SCAN": [3.151, 3.151, 3.151], "RPBE": [3.175, 3.175, 3.175]}, "volume_per_atom_Å3": {"PBEsol": 15.33, "r²SCAN": 15.64, "RPBE": 16.0}, "bulk_modulus_GPa": {"PBEsol": 280, "r²SCAN": 272, "RPBE": 249}, "elastic_constants_in_PBEsol_GPa": {"C11": 498, "C12": 171, "C44": 106}}, "lowest_form": {"structure_in_PBEsol": {"point_group_within_0.04_Å": "4mm", "in_words": "One Cr has 8 Mo at 2.64 to 2.70 Å, and lies on a site of Mo, which in the perfect crystal has 8 neighbours at a mean 2.71 Å. A site of Mo, which in the perfect crystal has 8 neighbours at a mean 2.71 Å, is empty, with 8 Mo at 2.67 to 2.69 Å from its middle.", "nearest_atoms_Å": ["Cr -1.55 0.00 0.00", "Mo -0.02 1.52 -1.52", "Mo -0.02 1.52 1.52", "Mo -0.02 -1.52 -1.52", "Mo -0.02 -1.52 1.52", "Mo 3.10 1.55 -1.55", "Mo 3.10 1.55 1.55", "Mo 3.10 -1.55 -1.55", "Mo 3.10 -1.55 1.55", "Mo -3.13 -1.55 -1.55", "Mo -3.13 -1.55 1.55", "Mo -3.13 1.55 -1.55", "Mo -3.13 1.55 1.55"]}, "Bader_charges_and_volumes_in_PBEsol": "Cr +0.14 e and 12.5 Å³", "elastic_dipole_eV": {"PBEsol": [-15.9, -17.4, -17.4, 0.0, 0.0, 0.0], "r²SCAN": [-15.2, -16.7, -16.7, 0.0, 0.0, 0.0], "RPBE": [-13.8, -15.2, -15.2, 0.0, 0.0, 0.0]}, "relaxation_volume_Å3": {"PBEsol": -9.6, "r²SCAN": -9.6, "RPBE": -9.5}}, "saddle": {"structure_in_PBEsol": {"point_group_within_0.04_Å": "m", "in_words": "One Cr has 8 Mo at 2.63 to 2.75 Å, and lies on a site of Mo, which in the perfect crystal has 8 neighbours at a mean 2.71 Å. A site of Mo, which in the perfect crystal has 8 neighbours at a mean 2.71 Å, is empty, with 1 Mo at 1.71 Å, 6 Mo at 2.62 to 2.72 Å and 1 Cr at 2.78 Å from its middle. The host's other largest moves are Mo by 1.01 Å.", "nearest_atoms_Å": ["Cr -0.80 -0.80 0.80", "Mo -0.22 1.72 0.22", "Mo -2.32 -2.32 2.32", "Mo 2.29 -0.71 0.74", "Mo -0.74 -0.71 -2.29", "Mo -2.28 0.78 2.28", "Mo 2.33 2.35 -2.33", "Mo -2.31 -2.31 -0.78", "Mo 0.78 -2.31 2.31", "Mo 0.78 -2.27 -0.78", "Mo 2.35 -0.75 -2.35", "Mo 2.36 2.38 0.78", "Mo -0.78 2.38 -2.36", "Mo -2.38 0.76 -0.81", "Mo 0.81 0.76 2.38"]}, "change_in_the_cell's_moment_μB": {"PBEsol": 0.0, "r²SCAN": 0.5, "RPBE": 0.0}, "guest's_moment_μB": {"PBEsol": 0.0, "r²SCAN": 1.2, "RPBE": 0.0}, "Bader_charges_and_volumes_in_PBEsol": "Cr +0.18 e and 12.3 Å³", "elastic_dipole_eV": {"PBEsol": [-16.9, -16.7, -16.9, -2.4, 2.2, 2.4], "r²SCAN": [-15.3, -14.9, -15.3, -2.4, 2.2, 2.4], "RPBE": [-14.3, -14.2, -14.3, -2.2, 2.0, 2.2]}, "relaxation_volume_Å3": {"PBEsol": -9.6, "r²SCAN": -8.9, "RPBE": -9.2}}, "hop": {"largest_moves_between_its_ends": "Mo by (1.5, -1.6, -1.5) Å", "barrier_eV": {"PBEsol": 1.23, "r²SCAN": 1.35, "RPBE": 1.19}, "migration_dipole_eV": {"PBEsol": [0.0, 0.2, 0.0, -2.4, 2.2, 2.4], "r²SCAN": [0.9, 1.4, 0.9, -2.4, 2.2, 2.4], "RPBE": [0.4, 0.5, 0.4, -2.2, 2.0, 2.2]}, "migration_volume_Å3": {"PBEsol": 0.0, "r²SCAN": 0.6, "RPBE": 0.3}, "slopes_of_the_barrier": {"meV_per_%_of_biaxial_strain": {"(1 1 0), (0 1 -1)": {"PBEsol": 46, "r²SCAN": 34, "RPBE": 37}, "(1 -1 0), (0 1 1)": {"PBEsol": -47, "r²SCAN": -55, "RPBE": -47}, "(1 0 -1)": {"PBEsol": -44, "r²SCAN": -57, "RPBE": -44}, "(1 0 1)": {"PBEsol": 41, "r²SCAN": 28, "RPBE": 32}}, "meV_per_%_of_strain_under_uniaxial_stress": {"[1 0 0], [0 0 1]": {"PBEsol": 0, "r²SCAN": -3, "RPBE": -2}, "[0 1 0]": {"PBEsol": -1, "r²SCAN": -9, "RPBE": -3}}}, "classical_rates_with_an_assumed_prefactor_of_1e13_per_s": {"at_400_°C": {"log10_of_hops_per_s": {"PBEsol": 3.8, "r²SCAN": 2.9, "RPBE": 4.1}, "factor_at_1_GPa_of_pressure": {"PBEsol": 1.0, "r²SCAN": 0.94, "RPBE": 0.97}, "range_of_the_methods_in_decades": 1.2}}}, "agreement_of_the_methods": "Each of the defect's volumes and slopes has 3 methods. Of the 8 that aren't close to zero, they agree on every sign, and their range is a median 24% of the largest size.", "series_in_PBEsol": {"hydrostatic_pressure": {"volume_change_%": [-1.5, 0.0, 1.5], "pressure_GPa": [4.34, 0.0, -4.06], "lowest_form": {"mean_distance_from_Cr_to_its_8_nearest_Mo_Å": [2.657, 2.672, 2.687], "mean_distance_from_an_empty_site_of_Mo_to_its_neighbours_Å": [2.66, 2.678, 2.696]}, "saddle": {"mean_distance_from_Cr_to_its_8_nearest_Mo_Å": [2.66, 2.674, 2.688], "mean_distance_from_an_empty_site_of_Mo_to_its_neighbours_Å": [2.549, 2.566, 2.582]}, "barrier_eV": [1.233, 1.234, 1.232]}, "biaxial_strain_on_(1 1 0)_unless_another_is_named": {"strain_%": [-2.0, -1.0, 0.0, 1.0, 2.0], "stress_GPa": [-10.17, -4.84, 0.0, 4.36, 8.28], "volume_change_per_unit_strain": 1.09, "lowest_form": {"plane": ["(1 1 0)", "(1 1 0)", null, "(0 1 -1)", "(0 1 -1)"], "mean_distance_from_Cr_to_its_8_nearest_Mo_Å": [2.649, 2.66, 2.672, 2.682, 2.693], "mean_distance_from_an_empty_site_of_Mo_to_its_neighbours_Å": [2.651, 2.665, 2.678, 2.692, 2.705]}, "saddle": {"plane": ["(1 1 0)", "(1 1 0)", null, "(1 -1 0)", "(1 -1 0)"], "mean_distance_from_Cr_to_its_8_nearest_Mo_Å": [2.653, 2.663, 2.674, 2.682, 2.69], "mean_distance_from_an_empty_site_of_Mo_to_its_neighbours_Å": [2.541, 2.553, 2.566, 2.576, 2.587]}, "barrier_eV": [1.124, 1.185, 1.234, 1.19, 1.136]}, "uniaxial_stress_along_[1 0 0]_unless_another_is_named": {"strain_%": [-1.0, 0.0, 1.0], "stress_GPa": [-4.2, 0.0, 4.0], "volume_change_per_unit_strain": 0.49, "lowest_form": {"direction": ["[0 1 0]", null, "[1 0 0]"], "mean_distance_from_Cr_to_its_8_nearest_Mo_Å": [2.667, 2.672, 2.676], "mean_distance_from_an_empty_site_of_Mo_to_its_neighbours_Å": [2.672, 2.678, 2.684]}, "saddle": {"direction": ["[1 0 0]", null, "[0 1 0]"], "mean_distance_from_Cr_to_its_8_nearest_Mo_Å": [2.67, 2.674, 2.681], "mean_distance_from_an_empty_site_of_Mo_to_its_neighbours_Å": [2.56, 2.566, 2.571]}, "barrier_eV": [1.232, 1.234, 1.237]}}, "run_times": ["PBEsol relaxation and search for lower states of the perfect supercell, in the DFT code (128 atoms): 115 s on 32 vCPUs (AMD EPYC).", "PBEsol relaxation and search for lower states, in the DFT code (127 atoms): 742 s on 32 vCPUs (AMD EPYC).", "PBEsol relaxations and searches for lower states under strain of the perfect supercell, in the DFT code, 6 runs (128 atoms): 146 to 1,247 s each on 32 vCPUs (AMD EPYC).", "PBEsol relaxations and searches for lower states under strain, in the DFT code, 3 runs (127 atoms): 1,042 to 3,363 s each on 32 vCPUs (AMD EPYC, Intel Xeon).", "PBEsol saddle search, in the DFT code (127 atoms): 1,900 s on 32 vCPUs (AMD EPYC).", "PBEsol saddle search and search for lower states, in the DFT code (127 atoms): 1,621 s on 32 vCPUs (AMD EPYC).", "PBEsol saddle searches and searches for lower states under strain, in the DFT code, in which at least one calculation stopped for want of memory, 3 runs (127 atoms): 1,189 to 1,905 s each on 32 vCPUs (AMD EPYC, Intel Xeon).", "PBEsol saddle searches and searches for lower states under strain, in the DFT code, 3 runs (127 atoms): 2,928 to 4,855 s each on 32 vCPUs (Intel Xeon).", "r²SCAN relaxation and search for lower states of the perfect supercell, in the DFT code (128 atoms): 108 s on 32 vCPUs (AMD EPYC).", "r²SCAN relaxation and search for lower states, in the DFT code (127 atoms): 1,118 s on 32 vCPUs (Intel Xeon).", "r²SCAN saddle search and search for lower states, in the DFT code, in which at least one calculation stopped for want of memory (127 atoms): 1,659 s on 32 vCPUs (Intel Xeon).", "r²SCAN saddle search and search for lower states, in the DFT code (127 atoms): 6,071 s on 32 vCPUs (AMD EPYC).", "RPBE relaxation and search for lower states of the perfect supercell, in the DFT code (128 atoms): 49 s on 32 vCPUs (AMD EPYC).", "RPBE relaxation and search for lower states, in the DFT code (127 atoms): 253 s on 32 vCPUs (Intel Xeon).", "RPBE saddle search and search for lower states, in the DFT code (127 atoms): 1,740 s on 32 vCPUs (Intel Xeon)."]}